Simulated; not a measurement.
{"material": "amorphous Sc₀.₇B₀.₃O₀.₉₁N₀.₃₉ on GaN", "family": "amorphous insulators on GaN and silicon carbide", "design": {"channel": "GaN", "host": "Sc", "guest": "B", "share": 0.3, "nitrogen": 0.3}, "what": "one periodic stack of amorphous Sc₀.₇B₀.₃O₀.₉₁N₀.₃₉ and GaN(0001), with two interfaces", "formula": "Ga120Sc37B16H18N143O54", "method": "Quenched from the melt with the learned potential PET-MAD, and partly relaxed in r²SCAN with the channel's inner planes held. The barriers use this stack's line-up, HSE06 edges for the channel, and dielectric-dependent PBE0 edges for the vibrating glass. The channel is two mirrored halves, whose backs are capped with hydrogen and face each other across a gap.", "check_against_measurements": {"summary": "Barriers for holes were compared with 18 photoemission values from three groups, mostly of simple oxides on GaN. A change of insulator within one group's values was 0.63 eV off, against 1.03 eV for predicting no change, but among the metal oxides alone it was hardly better than predicting no change. Barriers for electrons failed the same check (1.6 eV off, no better than no change), and oxynitrides, the interface's own dipole and the other properties are unchecked.", "properties": {"barrier for holes": {"bar": "missed, with an error in a change of 0.63 eV, where 0.5 was allowed and predicting no change gives 1.03", "least_change_taken_as_resolved": "0.65 eV"}}, "failed": {"barrier for electrons": "an error in a change of 1.63 eV, against a bar of 0.50 and 1.60 for predicting no change"}}, "known_limit": "Against 12 measured cases on GaN and SiC, ten of this method's conduction edges were within about 0.8 eV, as often high as low. MgO's was about 3 eV too low, and that of an oxide of Al and Ti 1.5 eV too high. So a change in the barrier for electrons between insulators was no better than predicting none.", "caveats": ["By our own rule, a cell is partly crystallised if its cations' strongest Bragg peak is over half a perfect crystal's. Glassy ones have 0.15 to 0.4 of it, and some lie between.", "The hybrid's gaps of these glasses can miss those of real films by about 2 eV either way. Silica's is 9.9 eV against a measured 8.9 (Afanas'ev and Stesmans, 2000), and MgO's barriers on GaN are 2.3 eV for holes and 0.1 for electrons, against a measured 1.2 and 2.8 (Supardan and colleagues, 2019)."], "quench_ps": 14.4, "partly_crystallised": false, "strongest_bragg_peak_of_the_cations": 0.21, "barriers_ev": {"electrons": 2.016, "holes": -0.254}, "r2scan_gap_at_one_k_point_ev": 0.767, "largest_force_left_ev_angstrom": 0.092, "structure_from_learned_potential": {"lattice_angstrom": [[9.567, 5.524, 0.0], [-9.567, 5.524, 0.0], [0.0, 0.0, 45.415]], "sites_fractional": [["Ga", 0.0043, 0.5002, 0.6152], ["Ga", 0.1685, 0.8318, 0.6187], ["Ga", 0.0065, 0.0052, 0.6169], ["Ga", 0.1697, 0.3312, 0.619], ["Ga", 0.3344, 0.6663, 0.6155], ["Ga", 0.3391, 0.1682, 0.6183], ["Ga", 0.5016, 0.4985, 0.617], ["Ga", 0.6731, 0.8345, 0.6192], ["Ga", 0.506, 0.0002, 0.6172], ["Ga", 0.6719, 0.3323, 0.6178], ["Ga", 0.8444, 0.6626, 0.6182], ["Ga", 0.8378, 0.1674, 0.6188], ["N", 0.1705, 0.6691, 0.6018], ["N", 0.3364, 0.9989, 0.6046], ["N", 0.1741, 0.1685, 0.6034], ["N", 0.3345, 0.499, 0.604], ["N", 0.5039, 0.8319, 0.604], ["N", 0.5044, 0.3334, 0.6037], ["N", 0.6737, 0.6655, 0.6049], ["N", 0.8376, 0.0019, 0.604], ["N", 0.6715, 0.1654, 0.6036], ["N", 0.8361, 0.4957, 0.6022], ["N", 0.005, 0.8365, 0.6044], ["N", 0.0036, 0.3317, 0.6037], ["Ga", 0.167, 0.6674, 0.5596], ["Ga", 0.3334, 0.9997, 0.561], ["Ga", 0.168, 0.1672, 0.5606], ["Ga", 0.3331, 0.4992, 0.5605], ["Ga", 0.5009, 0.8334, 0.5606], ["Ga", 0.5006, 0.3331, 0.5606], ["Ga", 0.668, 0.6668, 0.5613], ["Ga", 0.8336, 0.0004, 0.5609], ["Ga", 0.6678, 0.1669, 0.5606], ["Ga", 0.8331, 0.4993, 0.56], ["Ga", 0.0006, 0.8337, 0.5609], ["Ga", 0.0002, 0.3326, 0.5607], ["N", 0.0, 0.5, 0.5465], ["N", 0.1667, 0.8333, 0.5465], ["N", 0.0, 0.0, 0.5465], ["N", 0.1667, 0.3333, 0.5465], ["N", 0.3333, 0.6667, 0.5465], ["N", 0.3333, 0.1667, 0.5465], ["N", 0.5, 0.5, 0.5465], ["N", 0.6667, 0.8333, 0.5465], ["N", 0.5, 0.0, 0.5465], ["N", 0.6667, 0.3333, 0.5465], ["N", 0.8333, 0.6667, 0.5465], ["N", 0.8333, 0.1667, 0.5465], ["Ga", 0.0, 0.5, 0.5034], ["Ga", 0.1667, 0.8333, 0.5034], ["Ga", 0.0, 0.0, 0.5034], ["Ga", 0.1667, 0.3333, 0.5034], ["Ga", 0.3333, 0.6667, 0.5034], ["Ga", 0.3333, 0.1667, 0.5034], ["Ga", 0.5, 0.5, 0.5034], ["Ga", 0.6667, 0.8333, 0.5034], ["Ga", 0.5, 0.0, 0.5034], ["Ga", 0.6667, 0.3333, 0.5034], ["Ga", 0.8333, 0.6667, 0.5034], ["Ga", 0.8333, 0.1667, 0.5034], ["N", 0.1667, 0.6667, 0.4893], ["N", 0.3333, 1.0, 0.4893], ["N", 0.1667, 0.1667, 0.4893], ["N", 0.3333, 0.5, 0.4893], ["N", 0.5, 0.8333, 0.4893], ["N", 0.5, 0.3333, 0.4893], ["N", 0.6667, 0.6667, 0.4893], ["N", 0.8333, 1.0, 0.4893], ["N", 0.6667, 0.1667, 0.4893], ["N", 0.8333, 0.5, 0.4893], ["N", 0.0, 0.8333, 0.4893], ["N", 1.0, 0.3333, 0.4893], ["Ga", 0.1667, 0.6667, 0.4462], ["Ga", 0.3333, 1.0, 0.4462], ["Ga", 0.1667, 0.1667, 0.4462], ["Ga", 0.3333, 0.5, 0.4462], ["Ga", 0.5, 0.8333, 0.4462], ["Ga", 0.5, 0.3333, 0.4462], ["Ga", 0.6667, 0.6667, 0.4462], ["Ga", 0.8333, 1.0, 0.4462], ["Ga", 0.6667, 0.1667, 0.4462], ["Ga", 0.8333, 0.5, 0.4462], ["Ga", 0.0, 0.8333, 0.4462], ["Ga", 1.0, 0.3333, 0.4462], ["N", 0.0, 0.5, 0.4321], ["N", 0.1667, 0.8333, 0.4321], ["N", 0.0, 0.0, 0.4321], ["N", 0.1667, 0.3333, 0.4321], ["N", 0.3333, 0.6667, 0.4321], ["N", 0.3333, 0.1667, 0.4321], ["N", 0.5, 0.5, 0.4321], ["N", 0.6667, 0.8333, 0.4321], ["N", 0.5, 0.0, 0.4321], ["N", 0.6667, 0.3333, 0.4321], ["N", 0.8333, 0.6667, 0.4321], ["N", 0.8333, 0.1667, 0.4321], ["Ga", 0.0, 0.5, 0.3891], ["Ga", 0.1667, 0.8333, 0.3891], ["Ga", 0.0, 0.0, 0.3891], ["Ga", 0.1667, 0.3333, 0.3891], ["Ga", 0.3333, 0.6667, 0.3891], ["Ga", 0.3333, 0.1667, 0.3891], ["Ga", 0.5, 0.5, 0.3891], ["Ga", 0.6667, 0.8333, 0.3891], ["Ga", 0.5, 0.0, 0.3891], ["Ga", 0.6667, 0.3333, 0.3891], ["Ga", 0.8333, 0.6667, 0.3891], ["Ga", 0.8333, 0.1667, 0.3891], ["N", 0.1667, 0.6667, 0.375], ["N", 0.3333, 1.0, 0.375], ["N", 0.1667, 0.1667, 0.375], ["N", 0.3333, 0.5, 0.375], ["N", 0.5, 0.8333, 0.375], ["N", 0.5, 0.3333, 0.375], ["N", 0.6667, 0.6667, 0.375], ["N", 0.8333, 1.0, 0.375], ["N", 0.6667, 0.1667, 0.375], ["N", 0.8333, 0.5, 0.375], ["N", 0.0, 0.8333, 0.375], ["N", 1.0, 0.3333, 0.375], ["H", 0.3333, 1.0, 0.3525], ["H", 0.1667, 0.1667, 0.3525], ["H", 0.3333, 0.5, 0.3525], ["H", 0.5, 0.8333, 0.3525], ["H", 0.6667, 0.6667, 0.3525], ["H", 0.6667, 0.1667, 0.3525], ["H", 0.8333, 0.5, 0.3525], ["H", 0.0, 0.8333, 0.3525], ["H", 1.0, 0.3333, 0.3525], ["Ga", 0.9957, 0.5012, 0.001], ["Ga", 0.168, 0.8367, 0.0065], ["Ga", 0.9983, 0.0095, 0.0006], ["Ga", 0.1679, 0.341, 0.9986], ["Ga", 0.3433, 0.6748, 0.999], ["Ga", 0.3217, 0.1721, 0.9962], ["Ga", 0.4974, 0.5024, 0.0073], ["Ga", 0.6653, 0.8347, 0.9973], ["Ga", 0.5045, 0.0051, 0.0012], ["Ga", 0.6603, 0.3277, 0.0008], ["Ga", 0.8269, 0.6645, 0.0003], ["Ga", 0.8375, 0.17, 0.0023], ["N", 0.1683, 0.6687, 0.0132], ["N", 0.3342, 0.0082, 0.0122], ["N", 0.1616, 0.1721, 0.015], ["N", 0.3328, 0.5048, 0.0156], ["N", 0.5066, 0.8425, 0.0151], ["N", 0.4952, 0.332, 0.0134], ["N", 0.6647, 0.6708, 0.0144], ["N", 0.8289, 0.998, 0.0146], ["N", 0.67, 0.1701, 0.0151], ["N", 0.8267, 0.4986, 0.0144], ["N", 0.9979, 0.8365, 0.0122], ["N", 0.0027, 0.3399, 0.0149], ["Ga", 0.1674, 0.6652, 0.0576], ["Ga", 0.3354, 0.0032, 0.0573], ["Ga", 0.1663, 0.1679, 0.0572], ["Ga", 0.3313, 0.5, 0.0582], ["Ga", 0.5017, 0.8344, 0.0573], ["Ga", 0.4991, 0.3316, 0.0576], ["Ga", 0.6673, 0.6692, 0.058], ["Ga", 0.832, 0.9992, 0.0573], ["Ga", 0.6677, 0.167, 0.0579], ["Ga", 0.8324, 0.4992, 0.0574], ["Ga", 0.9985, 0.8342, 0.0576], ["Ga", 0.0012, 0.3339, 0.0575], ["N", 0.0, 0.5, 0.0713], ["N", 0.1667, 0.8333, 0.0713], ["N", 0.0, 0.0, 0.0713], ["N", 0.1667, 0.3333, 0.0713], ["N", 0.3333, 0.6667, 0.0713], ["N", 0.3333, 0.1667, 0.0713], ["N", 0.5, 0.5, 0.0713], ["N", 0.6667, 0.8333, 0.0713], ["N", 0.5, 0.0, 0.0713], ["N", 0.6667, 0.3333, 0.0713], ["N", 0.8333, 0.6667, 0.0713], ["N", 0.8333, 0.1667, 0.0713], ["Ga", 0.0, 0.5, 0.1144], ["Ga", 0.1667, 0.8333, 0.1144], ["Ga", 0.0, 0.0, 0.1144], ["Ga", 0.1667, 0.3333, 0.1144], ["Ga", 0.3333, 0.6667, 0.1144], ["Ga", 0.3333, 0.1667, 0.1144], ["Ga", 0.5, 0.5, 0.1144], ["Ga", 0.6667, 0.8333, 0.1144], ["Ga", 0.5, 0.0, 0.1144], ["Ga", 0.6667, 0.3333, 0.1144], ["Ga", 0.8333, 0.6667, 0.1144], ["Ga", 0.8333, 0.1667, 0.1144], ["N", 0.1667, 0.6667, 0.1285], ["N", 0.3333, 1.0, 0.1285], ["N", 0.1667, 0.1667, 0.1285], ["N", 0.3333, 0.5, 0.1285], ["N", 0.5, 0.8333, 0.1285], ["N", 0.5, 0.3333, 0.1285], ["N", 0.6667, 0.6667, 0.1285], ["N", 0.8333, 1.0, 0.1285], ["N", 0.6667, 0.1667, 0.1285], ["N", 0.8333, 0.5, 0.1285], ["N", 0.0, 0.8333, 0.1285], ["N", 1.0, 0.3333, 0.1285], ["Ga", 0.1667, 0.6667, 0.1716], ["Ga", 0.3333, 1.0, 0.1716], ["Ga", 0.1667, 0.1667, 0.1716], ["Ga", 0.3333, 0.5, 0.1716], ["Ga", 0.5, 0.8333, 0.1716], ["Ga", 0.5, 0.3333, 0.1716], ["Ga", 0.6667, 0.6667, 0.1716], ["Ga", 0.8333, 1.0, 0.1716], ["Ga", 0.6667, 0.1667, 0.1716], ["Ga", 0.8333, 0.5, 0.1716], ["Ga", 0.0, 0.8333, 0.1716], ["Ga", 1.0, 0.3333, 0.1716], ["N", 0.0, 0.5, 0.1857], ["N", 0.1667, 0.8333, 0.1857], ["N", 0.0, 0.0, 0.1857], ["N", 0.1667, 0.3333, 0.1857], ["N", 0.3333, 0.6667, 0.1857], ["N", 0.3333, 0.1667, 0.1857], ["N", 0.5, 0.5, 0.1857], ["N", 0.6667, 0.8333, 0.1857], ["N", 0.5, 0.0, 0.1857], ["N", 0.6667, 0.3333, 0.1857], ["N", 0.8333, 0.6667, 0.1857], ["N", 0.8333, 0.1667, 0.1857], ["Ga", 0.0, 0.5, 0.2288], ["Ga", 0.1667, 0.8333, 0.2288], ["Ga", 0.0, 0.0, 0.2288], ["Ga", 0.1667, 0.3333, 0.2288], ["Ga", 0.3333, 0.6667, 0.2288], ["Ga", 0.3333, 0.1667, 0.2288], ["Ga", 0.5, 0.5, 0.2288], ["Ga", 0.6667, 0.8333, 0.2288], ["Ga", 0.5, 0.0, 0.2288], ["Ga", 0.6667, 0.3333, 0.2288], ["Ga", 0.8333, 0.6667, 0.2288], ["Ga", 0.8333, 0.1667, 0.2288], ["N", 0.1667, 0.6667, 0.2428], ["N", 0.3333, 1.0, 0.2428], ["N", 0.1667, 0.1667, 0.2428], ["N", 0.3333, 0.5, 0.2428], ["N", 0.5, 0.8333, 0.2428], ["N", 0.5, 0.3333, 0.2428], ["N", 0.6667, 0.6667, 0.2428], ["N", 0.8333, 1.0, 0.2428], ["N", 0.6667, 0.1667, 0.2428], ["N", 0.8333, 0.5, 0.2428], ["N", 0.0, 0.8333, 0.2428], ["N", 1.0, 0.3333, 0.2428], ["H", 0.3333, 1.0, 0.2653], ["H", 0.1667, 0.1667, 0.2653], ["H", 0.3333, 0.5, 0.2653], ["H", 0.5, 0.8333, 0.2653], ["H", 0.6667, 0.6667, 0.2653], ["H", 0.6667, 0.1667, 0.2653], ["H", 0.8333, 0.5, 0.2653], ["H", 0.0, 0.8333, 0.2653], ["H", 1.0, 0.3333, 0.2653], ["O", 0.161, 0.4885, 0.7085], ["O", 0.1183, 0.1286, 0.8187], ["O", 0.04, 0.1589, 0.7021], ["O", 0.6973, 0.8434, 0.9561], ["B", 0.5568, 0.1562, 0.9449], ["O", 0.6691, 0.3178, 0.6582], ["O", 0.1069, 0.5867, 0.8092], ["O", 0.3908, 0.891, 0.7083], ["N", 0.4924, 0.6607, 0.7126], ["N", 0.5394, 0.6466, 0.7871], ["N", 0.165, 0.5801, 0.9092], ["Sc", 0.7961, 0.1327, 0.7483], ["Sc", 0.8766, 0.0573, 0.8809], ["O", 0.9882, 0.1767, 0.9194], ["Sc", 0.5099, 0.8256, 0.6849], ["N", 0.1776, 0.8023, 0.6616], ["B", 0.2849, 0.6943, 0.8958], ["Sc", 0.0555, 0.5305, 0.7393], ["N", 0.9027, 0.5228, 0.7742], ["B", 0.2902, 0.3181, 0.9472], ["O", 0.9404, 0.2041, 0.7877], ["B", 0.0824, 0.1742, 0.6715], ["Sc", 0.3315, 0.638, 0.7911], ["O", 0.365, 0.7664, 0.8258], ["B", 0.6529, 0.7675, 0.8778], ["N", 0.6872, 0.9927, 0.7135], ["O", 0.1911, 0.9173, 0.917], ["O", 0.9362, 0.5648, 0.7018], ["O", 0.5908, 0.3909, 0.7662], ["O", 0.6665, 0.197, 0.7645], ["O", 0.3631, 0.3478, 0.7118], ["O", 0.4942, 0.493, 0.6586], ["O", 0.0217, 0.0419, 0.6584], ["O", 0.8179, 0.2214, 0.8695], ["O", 0.9789, 0.029, 0.9593], ["N", 0.1995, 0.3757, 0.9577], ["O", 0.6827, 0.5192, 0.829], ["Sc", 0.3413, 0.5597, 0.9298], ["Sc", 0.7186, 0.3822, 0.7337], ["Sc", 0.7997, 0.4762, 0.9387], ["Sc", 0.3049, 0.8895, 0.7448], ["Sc", 0.6865, 0.6571, 0.6744], ["O", 0.2731, 0.7979, 0.877], ["O", 0.0113, 0.7093, 0.8582], ["B", 0.7932, 0.3111, 0.8854], ["N", 0.4785, 0.3831, 0.8717], ["O", 0.5836, 0.7306, 0.8518], ["N", 0.7333, 0.6875, 0.755], ["N", 0.1548, 0.3126, 0.6606], ["Sc", 0.8108, 0.6083, 0.8651], ["Sc", 0.1337, 0.0598, 0.9244], ["O", 0.9447, 0.9343, 0.9022], ["O", 0.5672, 0.2257, 0.7094], ["O", 0.1384, 0.8475, 0.7965], ["O", 0.5349, 0.0353, 0.9603], ["Sc", 0.2823, 0.2286, 0.8465], ["Sc", 0.1573, 0.3093, 0.7904], ["Sc", 0.5116, 0.4972, 0.7441], ["B", 0.3781, 0.3224, 0.8977], ["B", 0.4786, 0.0978, 0.8356], ["B", 0.1723, 0.6677, 0.6602], ["Sc", 0.962, 0.7627, 0.7703], ["N", 0.6769, 0.8325, 0.6604], ["O", 0.8699, 0.3135, 0.7209], ["O", 0.5113, 0.1393, 0.9172], ["B", 0.6923, 0.7063, 0.7833], ["N", 0.4065, 0.7083, 0.9611], ["N", 0.2668, 0.1799, 0.891], ["O", 0.8425, 0.1762, 0.6609], ["B", 0.9702, 0.5038, 0.7999], ["O", 0.0346, 0.9746, 0.7669], ["O", 0.2985, 0.6601, 0.6586], ["N", 0.5866, 0.1648, 0.8132], ["O", 0.881, 0.3965, 0.8192], ["N", 0.8609, 0.6397, 0.6591], ["B", 0.5457, 0.1366, 0.7822], ["Sc", 0.1814, 0.7665, 0.8308], ["Sc", 0.4839, 0.8463, 0.8602], ["O", 0.8429, 0.0393, 0.8382], ["O", 0.7957, 0.6394, 0.9608], ["Sc", 0.8, 0.1882, 0.823], ["O", 0.3967, 0.7901, 0.7629], ["Sc", 0.0062, 0.3562, 0.6833], ["O", 0.965, 0.4903, 0.9609], ["Sc", 0.2215, 0.0556, 0.7923], ["N", 0.2821, 0.19, 0.9575], ["O", 0.1828, 0.4764, 0.7677], ["Sc", 0.0836, 0.7244, 0.9002], ["O", 0.209, 0.9926, 0.7127], ["O", 0.6338, 0.2892, 0.959], ["O", 0.733, 0.9616, 0.7739], ["O", 0.5153, 0.0019, 0.6587], ["O", 0.2585, 0.236, 0.7669], ["N", 0.8431, 0.7955, 0.7072], ["Sc", 0.9028, 0.9947, 0.798], ["Sc", 0.0315, 0.3888, 0.933], ["Sc", 0.6719, 0.1566, 0.6837], ["N", 0.7156, 0.3813, 0.8765], ["Sc", 0.5824, 0.8138, 0.7472], ["O", 0.4097, 0.0658, 0.7722], ["B", 0.591, 0.3684, 0.8727], ["O", 0.6975, 0.6857, 0.8905], ["N", 0.3417, 0.0824, 0.8369], ["Sc", 0.8095, 0.7808, 0.9281], ["Sc", 0.0246, 0.7893, 0.6979], ["O", 0.0974, 0.7426, 0.7389], ["N", 0.387, 0.3989, 0.9232], ["Sc", 0.5182, 0.5502, 0.8281], ["O", 0.8809, 0.6352, 0.9099], ["B", 0.9442, 0.1246, 0.9475], ["Sc", 0.8325, 0.97, 0.6878], ["Sc", 0.3304, 0.4942, 0.689], ["Sc", 0.5147, 0.3358, 0.6815], ["N", 0.4266, 0.7348, 0.9007], ["B", 0.7524, 0.6711, 0.7247], ["O", 0.6844, 0.8964, 0.8907], ["O", 0.805, 0.7764, 0.8031], ["Sc", 0.3539, 0.0403, 0.8875], ["O", 0.5155, 0.0433, 0.8601], ["N", 0.6665, 0.5275, 0.7123], ["O", 0.3574, 0.1677, 0.6593], ["O", 0.8785, 0.1831, 0.9622], ["N", 0.0324, 0.5359, 0.6572], ["O", 0.3126, 0.4153, 0.8228], ["B", 0.9275, 0.5693, 0.6709], ["Sc", 0.3363, 0.9909, 0.679], ["Sc", 0.1993, 0.1602, 0.7267], ["Sc", 0.5408, 0.8645, 0.9367], ["Sc", 0.7068, 0.3982, 0.7996], ["O", 0.8495, 0.3491, 0.913]]}, "structure_after_r2scan": {"lattice_angstrom": [[9.567, 5.524, 0.0], [-9.567, 5.524, 0.0], [0.0, 0.0, 45.415]], "sites_fractional": [["Ga", 0.0045, 0.4995, 0.6152], ["Ga", 0.1689, 0.8306, 0.6189], ["Ga", 0.0063, 0.0047, 0.617], ["Ga", 0.1693, 0.3302, 0.619], ["Ga", 0.3348, 0.6655, 0.6157], ["Ga", 0.3392, 0.1671, 0.6183], ["Ga", 0.5024, 0.4978, 0.617], ["Ga", 0.6745, 0.8337, 0.6194], ["Ga", 0.5066, 0.9996, 0.6177], ["Ga", 0.6724, 0.3314, 0.6179], ["Ga", 0.8441, 0.6618, 0.6186], ["Ga", 0.8375, 0.1667, 0.6187], ["N", 0.1712, 0.6684, 0.6017], ["N", 0.3369, 0.998, 0.6046], ["N", 0.1744, 0.1678, 0.6033], ["N", 0.3352, 0.4984, 0.604], ["N", 0.5045, 0.8313, 0.6041], ["N", 0.5049, 0.3325, 0.6036], ["N", 0.674, 0.6647, 0.6047], ["N", 0.8382, 0.0017, 0.6038], ["N", 0.6712, 0.1645, 0.6035], ["N", 0.8365, 0.4953, 0.6022], ["N", 0.0053, 0.836, 0.6045], ["N", 0.0038, 0.3314, 0.6035], ["Ga", 0.1672, 0.6675, 0.5598], ["Ga", 0.3335, 0.9996, 0.5613], ["Ga", 0.168, 0.1672, 0.5608], ["Ga", 0.333, 0.4992, 0.5608], ["Ga", 0.501, 0.8335, 0.5609], ["Ga", 0.5007, 0.333, 0.5609], ["Ga", 0.6681, 0.6668, 0.5615], ["Ga", 0.8337, 0.0005, 0.561], ["Ga", 0.6677, 0.1667, 0.5608], ["Ga", 0.8331, 0.4993, 0.5602], ["Ga", 0.0007, 0.8337, 0.5612], ["Ga", 0.0002, 0.3325, 0.5608], ["N", 0.0, 0.5, 0.5465], ["N", 0.1667, 0.8333, 0.5465], ["N", 0.0, 0.0, 0.5465], ["N", 0.1667, 0.3333, 0.5465], ["N", 0.3333, 0.6667, 0.5465], ["N", 0.3333, 0.1667, 0.5465], ["N", 0.5, 0.5, 0.5465], ["N", 0.6667, 0.8333, 0.5465], ["N", 0.5, 0.0, 0.5465], ["N", 0.6667, 0.3333, 0.5465], ["N", 0.8333, 0.6667, 0.5465], ["N", 0.8333, 0.1667, 0.5465], ["Ga", 0.0, 0.5, 0.5034], ["Ga", 0.1667, 0.8333, 0.5034], ["Ga", 0.0, 0.0, 0.5034], ["Ga", 0.1667, 0.3333, 0.5034], ["Ga", 0.3333, 0.6667, 0.5034], ["Ga", 0.3333, 0.1667, 0.5034], ["Ga", 0.5, 0.5, 0.5034], ["Ga", 0.6667, 0.8333, 0.5034], ["Ga", 0.5, 0.0, 0.5034], ["Ga", 0.6667, 0.3333, 0.5034], ["Ga", 0.8333, 0.6667, 0.5034], ["Ga", 0.8333, 0.1667, 0.5034], ["N", 0.1667, 0.6667, 0.4893], ["N", 0.3333, 1.0, 0.4893], ["N", 0.1667, 0.1667, 0.4893], ["N", 0.3333, 0.5, 0.4893], ["N", 0.5, 0.8333, 0.4893], ["N", 0.5, 0.3333, 0.4893], ["N", 0.6667, 0.6667, 0.4893], ["N", 0.8333, 1.0, 0.4893], ["N", 0.6667, 0.1667, 0.4893], ["N", 0.8333, 0.5, 0.4893], ["N", 0.0, 0.8333, 0.4893], ["N", 1.0, 0.3333, 0.4893], ["Ga", 0.1667, 0.6667, 0.4462], ["Ga", 0.3333, 1.0, 0.4462], ["Ga", 0.1667, 0.1667, 0.4462], ["Ga", 0.3333, 0.5, 0.4462], ["Ga", 0.5, 0.8333, 0.4462], ["Ga", 0.5, 0.3333, 0.4462], ["Ga", 0.6667, 0.6667, 0.4462], ["Ga", 0.8333, 1.0, 0.4462], ["Ga", 0.6667, 0.1667, 0.4462], ["Ga", 0.8333, 0.5, 0.4462], ["Ga", 0.0, 0.8333, 0.4462], ["Ga", 1.0, 0.3333, 0.4462], ["N", 0.0, 0.5, 0.4321], ["N", 0.1667, 0.8333, 0.4321], ["N", 0.0, 0.0, 0.4321], ["N", 0.1667, 0.3333, 0.4321], ["N", 0.3333, 0.6667, 0.4321], ["N", 0.3333, 0.1667, 0.4321], ["N", 0.5, 0.5, 0.4321], ["N", 0.6667, 0.8333, 0.4321], ["N", 0.5, 0.0, 0.4321], ["N", 0.6667, 0.3333, 0.4321], ["N", 0.8333, 0.6667, 0.4321], ["N", 0.8333, 0.1667, 0.4321], ["Ga", 0.0, 0.5, 0.3891], ["Ga", 0.1667, 0.8333, 0.3891], ["Ga", 0.0, 0.0, 0.3891], ["Ga", 0.1667, 0.3333, 0.3891], ["Ga", 0.3333, 0.6667, 0.3891], ["Ga", 0.3333, 0.1667, 0.3891], ["Ga", 0.5, 0.5, 0.3891], ["Ga", 0.6667, 0.8333, 0.3891], ["Ga", 0.5, 0.0, 0.3891], ["Ga", 0.6667, 0.3333, 0.3891], ["Ga", 0.8333, 0.6667, 0.3891], ["Ga", 0.8333, 0.1667, 0.3891], ["N", 0.1667, 0.6667, 0.375], ["N", 0.3333, 1.0, 0.375], ["N", 0.1667, 0.1667, 0.375], ["N", 0.3333, 0.5, 0.375], ["N", 0.5, 0.8333, 0.375], ["N", 0.5, 0.3333, 0.375], ["N", 0.6667, 0.6667, 0.375], ["N", 0.8333, 1.0, 0.375], ["N", 0.6667, 0.1667, 0.375], ["N", 0.8333, 0.5, 0.375], ["N", 0.0, 0.8333, 0.375], ["N", 1.0, 0.3333, 0.375], ["H", 0.3333, 1.0, 0.3525], ["H", 0.1667, 0.1667, 0.3525], ["H", 0.3333, 0.5, 0.3525], ["H", 0.5, 0.8333, 0.3525], ["H", 0.6667, 0.6667, 0.3525], ["H", 0.6667, 0.1667, 0.3525], ["H", 0.8333, 0.5, 0.3525], ["H", 0.0, 0.8333, 0.3525], ["H", 1.0, 0.3333, 0.3525], ["Ga", 0.9912, 0.4981, 0.0003], ["Ga", 0.1652, 0.8349, 0.0058], ["Ga", 0.9953, 0.008, 0.0001], ["Ga", 0.1637, 0.3379, 0.9985], ["Ga", 0.3399, 0.6716, 0.9984], ["Ga", 0.3174, 0.1693, 0.9956], ["Ga", 0.4946, 0.5015, 0.0058], ["Ga", 0.6623, 0.833, 0.9966], ["Ga", 0.501, 0.0023, 0.0009], ["Ga", 0.6558, 0.3245, 0.0002], ["Ga", 0.8226, 0.6608, 0.9998], ["Ga", 0.8338, 0.1676, 0.0019], ["N", 0.1644, 0.6663, 0.013], ["N", 0.3315, 0.0059, 0.0124], ["N", 0.1582, 0.1694, 0.0152], ["N", 0.3297, 0.502, 0.0155], ["N", 0.5034, 0.84, 0.0149], ["N", 0.4922, 0.3309, 0.0132], ["N", 0.6619, 0.6695, 0.0143], ["N", 0.8261, 0.9965, 0.0146], ["N", 0.6667, 0.1678, 0.015], ["N", 0.8229, 0.4956, 0.0143], ["N", 0.9947, 0.8341, 0.012], ["N", 0.9986, 0.3375, 0.0148], ["Ga", 0.1669, 0.6649, 0.0571], ["Ga", 0.335, 0.003, 0.0569], ["Ga", 0.1658, 0.1677, 0.057], ["Ga", 0.3313, 0.4997, 0.0578], ["Ga", 0.5016, 0.8343, 0.0569], ["Ga", 0.4987, 0.3318, 0.057], ["Ga", 0.6666, 0.6688, 0.0575], ["Ga", 0.8316, 0.999, 0.057], ["Ga", 0.6674, 0.1669, 0.0576], ["Ga", 0.8318, 0.4988, 0.0571], ["Ga", 0.9979, 0.8341, 0.0571], ["Ga", 0.0008, 0.3337, 0.0571], ["N", 0.0, 0.5, 0.0713], ["N", 0.1667, 0.8333, 0.0713], ["N", 0.0, 0.0, 0.0713], ["N", 0.1667, 0.3333, 0.0713], ["N", 0.3333, 0.6667, 0.0713], ["N", 0.3333, 0.1667, 0.0713], ["N", 0.5, 0.5, 0.0713], ["N", 0.6667, 0.8333, 0.0713], ["N", 0.5, 0.0, 0.0713], ["N", 0.6667, 0.3333, 0.0713], ["N", 0.8333, 0.6667, 0.0713], ["N", 0.8333, 0.1667, 0.0713], ["Ga", 0.0, 0.5, 0.1144], ["Ga", 0.1667, 0.8333, 0.1144], ["Ga", 0.0, 0.0, 0.1144], ["Ga", 0.1667, 0.3333, 0.1144], ["Ga", 0.3333, 0.6667, 0.1144], ["Ga", 0.3333, 0.1667, 0.1144], ["Ga", 0.5, 0.5, 0.1144], ["Ga", 0.6667, 0.8333, 0.1144], ["Ga", 0.5, 0.0, 0.1144], ["Ga", 0.6667, 0.3333, 0.1144], ["Ga", 0.8333, 0.6667, 0.1144], ["Ga", 0.8333, 0.1667, 0.1144], ["N", 0.1667, 0.6667, 0.1285], ["N", 0.3333, 1.0, 0.1285], ["N", 0.1667, 0.1667, 0.1285], ["N", 0.3333, 0.5, 0.1285], ["N", 0.5, 0.8333, 0.1285], ["N", 0.5, 0.3333, 0.1285], ["N", 0.6667, 0.6667, 0.1285], ["N", 0.8333, 1.0, 0.1285], ["N", 0.6667, 0.1667, 0.1285], ["N", 0.8333, 0.5, 0.1285], ["N", 0.0, 0.8333, 0.1285], ["N", 1.0, 0.3333, 0.1285], ["Ga", 0.1667, 0.6667, 0.1716], ["Ga", 0.3333, 1.0, 0.1716], ["Ga", 0.1667, 0.1667, 0.1716], ["Ga", 0.3333, 0.5, 0.1716], ["Ga", 0.5, 0.8333, 0.1716], ["Ga", 0.5, 0.3333, 0.1716], ["Ga", 0.6667, 0.6667, 0.1716], ["Ga", 0.8333, 1.0, 0.1716], ["Ga", 0.6667, 0.1667, 0.1716], ["Ga", 0.8333, 0.5, 0.1716], ["Ga", 0.0, 0.8333, 0.1716], ["Ga", 1.0, 0.3333, 0.1716], ["N", 0.0, 0.5, 0.1857], ["N", 0.1667, 0.8333, 0.1857], ["N", 0.0, 0.0, 0.1857], ["N", 0.1667, 0.3333, 0.1857], ["N", 0.3333, 0.6667, 0.1857], ["N", 0.3333, 0.1667, 0.1857], ["N", 0.5, 0.5, 0.1857], ["N", 0.6667, 0.8333, 0.1857], ["N", 0.5, 0.0, 0.1857], ["N", 0.6667, 0.3333, 0.1857], ["N", 0.8333, 0.6667, 0.1857], ["N", 0.8333, 0.1667, 0.1857], ["Ga", 0.0, 0.5, 0.2288], ["Ga", 0.1667, 0.8333, 0.2288], ["Ga", 0.0, 0.0, 0.2288], ["Ga", 0.1667, 0.3333, 0.2288], ["Ga", 0.3333, 0.6667, 0.2288], ["Ga", 0.3333, 0.1667, 0.2288], ["Ga", 0.5, 0.5, 0.2288], ["Ga", 0.6667, 0.8333, 0.2288], ["Ga", 0.5, 0.0, 0.2288], ["Ga", 0.6667, 0.3333, 0.2288], ["Ga", 0.8333, 0.6667, 0.2288], ["Ga", 0.8333, 0.1667, 0.2288], ["N", 0.1667, 0.6667, 0.2428], ["N", 0.3333, 1.0, 0.2428], ["N", 0.1667, 0.1667, 0.2428], ["N", 0.3333, 0.5, 0.2428], ["N", 0.5, 0.8333, 0.2428], ["N", 0.5, 0.3333, 0.2428], ["N", 0.6667, 0.6667, 0.2428], ["N", 0.8333, 1.0, 0.2428], ["N", 0.6667, 0.1667, 0.2428], ["N", 0.8333, 0.5, 0.2428], ["N", 0.0, 0.8333, 0.2428], ["N", 1.0, 0.3333, 0.2428], ["H", 0.3333, 1.0, 0.2653], ["H", 0.1667, 0.1667, 0.2653], ["H", 0.3333, 0.5, 0.2653], ["H", 0.5, 0.8333, 0.2653], ["H", 0.6667, 0.6667, 0.2653], ["H", 0.6667, 0.1667, 0.2653], ["H", 0.8333, 0.5, 0.2653], ["H", 0.0, 0.8333, 0.2653], ["H", 1.0, 0.3333, 0.2653], ["O", 0.1567, 0.4867, 0.7082], ["O", 0.1043, 0.1172, 0.8189], ["O", 0.0407, 0.1562, 0.702], ["O", 0.6912, 0.8406, 0.9558], ["B", 0.5472, 0.1472, 0.9447], ["O", 0.6688, 0.3155, 0.6581], ["O", 0.091, 0.5699, 0.8069], ["O", 0.3884, 0.8849, 0.7082], ["N", 0.4919, 0.6565, 0.7115], ["N", 0.5274, 0.6324, 0.7869], ["N", 0.1516, 0.5681, 0.9091], ["Sc", 0.7868, 0.1242, 0.7493], ["Sc", 0.8612, 0.0466, 0.8812], ["O", 0.9771, 0.168, 0.9192], ["Sc", 0.5129, 0.8254, 0.6853], ["N", 0.1796, 0.8006, 0.6613], ["B", 0.2718, 0.6833, 0.8958], ["Sc", 0.0549, 0.5287, 0.7399], ["N", 0.8859, 0.5023, 0.7724], ["B", 0.2805, 0.3098, 0.9471], ["O", 0.9275, 0.1912, 0.7881], ["B", 0.0811, 0.1724, 0.6715], ["Sc", 0.3213, 0.6229, 0.7907], ["O", 0.3491, 0.7477, 0.8257], ["B", 0.6373, 0.7558, 0.8784], ["N", 0.6844, 0.9844, 0.7136], ["O", 0.1788, 0.906, 0.9163], ["O", 0.9371, 0.5601, 0.7018], ["O", 0.5792, 0.3796, 0.7661], ["O", 0.6516, 0.1825, 0.7641], ["O", 0.3621, 0.3455, 0.7117], ["O", 0.495, 0.4906, 0.6582], ["O", 0.0202, 0.0404, 0.6581], ["O", 0.8034, 0.2081, 0.8698], ["O", 0.972, 0.024, 0.9594], ["N", 0.1888, 0.3657, 0.9577], ["O", 0.6692, 0.5076, 0.8292], ["Sc", 0.3282, 0.551, 0.9295], ["Sc", 0.7122, 0.3744, 0.7344], ["Sc", 0.7877, 0.4658, 0.938], ["Sc", 0.3016, 0.8815, 0.7448], ["Sc", 0.6833, 0.6536, 0.6757], ["O", 0.2587, 0.784, 0.8766], ["O", 0.9943, 0.6872, 0.8582], ["B", 0.7788, 0.2981, 0.8856], ["N", 0.4645, 0.3696, 0.8716], ["O", 0.5708, 0.721, 0.852], ["N", 0.7231, 0.6819, 0.755], ["N", 0.153, 0.3107, 0.6604], ["Sc", 0.7946, 0.5945, 0.8651], ["Sc", 0.1231, 0.0494, 0.9243], ["O", 0.9318, 0.9232, 0.9023], ["O", 0.559, 0.2173, 0.7089], ["O", 0.1227, 0.8335, 0.7984], ["O", 0.5275, 0.0269, 0.9602], ["Sc", 0.2668, 0.2178, 0.8466], ["Sc", 0.1439, 0.2956, 0.7906], ["Sc", 0.5079, 0.4909, 0.7441], ["B", 0.3651, 0.311, 0.8975], ["B", 0.4659, 0.0875, 0.8354], ["B", 0.172, 0.665, 0.6602], ["Sc", 0.9522, 0.7515, 0.7715], ["N", 0.6817, 0.8319, 0.6603], ["O", 0.8516, 0.2953, 0.7185], ["O", 0.5026, 0.1278, 0.917], ["B", 0.6812, 0.6941, 0.7836], ["N", 0.4011, 0.7004, 0.9607], ["N", 0.2535, 0.1685, 0.8911], ["O", 0.8423, 0.177, 0.6601], ["B", 0.9535, 0.4859, 0.7984], ["O", 0.0191, 0.9575, 0.7683], ["O", 0.2975, 0.6558, 0.658], ["N", 0.574, 0.1527, 0.8131], ["O", 0.8657, 0.3812, 0.8183], ["N", 0.8582, 0.6361, 0.6594], ["B", 0.533, 0.1239, 0.7823], ["Sc", 0.1629, 0.7427, 0.8308], ["Sc", 0.4681, 0.8326, 0.8595], ["O", 0.8275, 0.0254, 0.8389], ["O", 0.7836, 0.6282, 0.9609], ["Sc", 0.7852, 0.1742, 0.823], ["O", 0.3859, 0.7745, 0.7623], ["Sc", 0.0017, 0.3535, 0.6833], ["O", 0.954, 0.4817, 0.9607], ["Sc", 0.2083, 0.0422, 0.7931], ["N", 0.2764, 0.1822, 0.9571], ["O", 0.1734, 0.4621, 0.7669], ["Sc", 0.0702, 0.7118, 0.8998], ["O", 0.2065, 0.9867, 0.7128], ["O", 0.6229, 0.2807, 0.9588], ["O", 0.72, 0.9526, 0.7749], ["O", 0.5167, 0.0003, 0.6589], ["O", 0.2439, 0.2199, 0.767], ["N", 0.8432, 0.7891, 0.708], ["Sc", 0.8887, 0.98, 0.7988], ["Sc", 0.0194, 0.3793, 0.9328], ["Sc", 0.6757, 0.1565, 0.6849], ["N", 0.7017, 0.3675, 0.8764], ["Sc", 0.5762, 0.8028, 0.7476], ["O", 0.3965, 0.0534, 0.7726], ["B", 0.5765, 0.3539, 0.8732], ["O", 0.6821, 0.6733, 0.8907], ["N", 0.3315, 0.0773, 0.8369], ["Sc", 0.7968, 0.7692, 0.9275], ["Sc", 0.0236, 0.7839, 0.699], ["O", 0.093, 0.7362, 0.7401], ["N", 0.3715, 0.3891, 0.9226], ["Sc", 0.5061, 0.5394, 0.8284], ["O", 0.8678, 0.6253, 0.9098], ["B", 0.9354, 0.1178, 0.9475], ["Sc", 0.8349, 0.9641, 0.6891], ["Sc", 0.3274, 0.4917, 0.6891], ["Sc", 0.5144, 0.3322, 0.6815], ["N", 0.4138, 0.7239, 0.9007], ["B", 0.7498, 0.6644, 0.7254], ["O", 0.6704, 0.8845, 0.8917], ["O", 0.7924, 0.7621, 0.8037], ["Sc", 0.3419, 0.03, 0.8872], ["O", 0.4997, 0.0286, 0.8596], ["N", 0.6662, 0.5206, 0.7128], ["O", 0.3575, 0.1647, 0.6589], ["O", 0.8688, 0.1762, 0.9619], ["N", 0.0316, 0.5347, 0.6567], ["O", 0.3009, 0.4043, 0.8224], ["B", 0.9258, 0.5659, 0.6711], ["Sc", 0.3379, 0.9892, 0.6796], ["Sc", 0.2027, 0.1588, 0.726], ["Sc", 0.5325, 0.8576, 0.9356], ["Sc", 0.6917, 0.3851, 0.7999], ["O", 0.8378, 0.3388, 0.9131]]}, "definitions": "The barrier for holes is the channel's valence edge less the insulator's, and that for electrons is the insulator's conduction edge less the channel's. By our own rule, the glass's valence edge passes over one filled level for every 20 anions, which in oxides usually puts it 0.2 to 0.7 eV under the highest, and with nitrogen can put it further. Its conduction edge passes over up to as many empty levels that are spread over fewer than ten atoms.", "run_times": ["r²SCAN and HSE06 on the channel's crystal (4 atoms): 11 s on 16 vCPUs (Intel Xeon).", "melt, quench and vibrations of the glass with PET-MAD, 6 runs (115 atoms): 2,608 to 4,365 s each on 4 vCPUs (AMD EPYC).", "r²SCAN relaxation of the glass in the DFT code, 6 runs (115 atoms): 144 to 782 s each on 16 vCPUs (AMD EPYC, Intel Xeon).", "levels of the glass in the DFT code, once with HSE06 and twice with dielectric-dependent PBE0, 6 runs (115 atoms): 249 to 501 s each on 16 vCPUs (AMD EPYC, Intel Xeon).", "melt and quench of the insulator on the channel with PET-MAD, 10 runs (298 atoms): 774 to 1,953 s each on 16 vCPUs (AMD EPYC, Intel Xeon).", "r²SCAN relaxation of the stack in the DFT code, 10 runs (388 atoms): 407 to 899 s each on 16 vCPUs (AMD EPYC, Intel Xeon)."]}